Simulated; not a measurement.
{"series": "N in place of the Si on the dangling bonds in a stack of SiO₂ on strained Si₀.₇₅Ge₀.₂₅(110)", "what_changes": "the site", "about": "These values are gathered from the members' own records, and the series may have further members that aren't given here. A pair of members is compared in the methods that have both. The methods disagree on it if two put it in opposite orders, each by more than any stated margin, and it's otherwise too close to tell if one is within that margin. Signs are counted likewise. A percentage is null where the mean size is within the margin. Agreement between methods doesn't show that they're right.", "quantities": [{"quantity": "the energy that passivation takes up, in eV, with atoms exchanged with their elements and the Fermi level at mid-gap in Si₀.₇₅Ge₀.₂₅", "methods_and_checks": ["Plane-wave PAW DFT, with waves that fade out about a cutoff of 510 eV and end at 561, the one k-point (¼, ¼, ¼) and 0.01 eV of Gaussian smearing. The meta-GGA r²SCAN and the screened hybrid HSE06 each relaxed all the atoms, at a fixed lattice. The learned potential PET-MAD proposed the forms. Each defect is in its lowest held charge, and a group such as OH is whole unless a note says otherwise. A layer's band edges are calculated apart, in the same functional on a k-mesh, and lined up by the potential at its inner atoms. They are the bulk material's, and lack a thin layer's confinement, though a monolayer's are those of the lone sheet. A crystal's have r²SCAN's shift from spin–orbit coupling, which nothing else has, and a glass's lie in the tails of its bands. Against 10 measured activation energies of H₂'s reaction with dangling bonds and of the H's loss, with zero-point terms, HSE06 was 0.35 eV off on average (16% of their size). That missed our marks, but beat predicting no change between like cases. The others' mean misses were: HISS 0.36 eV (17%), r²SCAN 0.39 eV (18%). At the Si and Ge of a channel, its barriers counted from H₂ in the gas were on average 0.33 eV too low (21%), and its energies to free an H atom 0.48 eV too high (18%). Some of the measured barriers count from H₂ dissolved in the oxide, which could move that first error by 0.1 eV (6%) either way. Those are all in Si, SiGe, SiC or SiO₂, and no other material's, passivant's or step's energy was checked. r²SCAN's anharmonic X–H stretches were on average 2.6% from 12 measured ones, some of them on free surfaces. That failed our check, as it did no better between like cases than predicting no change. Against 10 measured levels of dangling bonds at Si and SiC under SiO₂, HSE06 was 0.58 eV off on average (28% of the gap). That failed our check, as it did no better between like cases than predicting no change. On Si its +1/0 levels were on average 0.31 eV too low (28%), and its 0/−1 levels 0.13 eV too high (12%). On SiC those of a C adatom over a second-layer C, which may not be the measured centre, were 2.01 eV too high (62%). Against 46 measured levels of main-group defects in bulk crystals, placed in the middle of such stacks' channels, HSE06 gave a value for 43, and was 0.13 eV off on average (7% of the gap). That missed our marks, but beat predicting no change between like cases. Against 24 measured levels of transition metals placed likewise, HSE06 was 0.18 eV off on average (13% of the gap). That passed our check. Against 9 measured levels in insulators, which are less surely assigned, HSE06 gave a value for 7, and was 0.54 eV off on average (8% of the insulator's calculated gap), mostly too low. That missed our marks, but beat predicting no change between like cases. Against 36 measured valence offsets at insulators, HSE06 was 0.73 eV off on average (36% of their size), mostly too low. That missed our marks, but beat predicting no change between like cases. HSE06's isotropic hyperfine couplings were a median of 22% from 9 measured ones. That missed our marks, but beat predicting no change between like cases."], "members": [{"member": "a dangling bond on Si, backed by three Si (a centre of the Pb family), at H121, 1.0 Å into the Si₀.₇₅Ge₀.₂₅ from interface 1, strained Si₀.₇₅Ge₀.₂₅(110) under SiO₂", "HSE06": -1.25, "HISS": -1.23, "r²SCAN": -1.32}, {"member": "a dangling bond on Si, backed by three Si (a centre of the Pb family), at H124, 0.8 Å into the Si₀.₇₅Ge₀.₂₅ from interface 2, strained Si₀.₇₅Ge₀.₂₅(110) under SiO₂", "HSE06": -1.5, "HISS": -1.54, "r²SCAN": -1.53}, {"member": "a dangling bond on Si, backed by two Si and one Ge, at H125, 0.9 Å into the Si₀.₇₅Ge₀.₂₅ from interface 2, strained Si₀.₇₅Ge₀.₂₅(110) under SiO₂", "HSE06": -1.5, "HISS": -1.49, "r²SCAN": -1.54}], "agreement": {"margin": 0.05, "all methods": {"on_each_member's_sign": {"agree": 3, "disagree": 0}, "on_each_pair's_order": {"agree": 2, "disagree": 0, "too_close_to_tell": 1}}, "HISS against HSE06": {"on_each_member's_sign": {"agree": 3, "disagree": 0}, "on_each_pair's_order": {"agree": 2, "disagree": 0, "too_close_to_tell": 1}, "mean_difference": -0.00333, "mean_absolute_difference_as_percent_of_the_mean_size": 1.6, "mean_absolute_difference_in_changes_between_members_as_percent_of_their_mean_size": 24.0}, "r²SCAN against HSE06": {"on_each_member's_sign": {"agree": 3, "disagree": 0}, "on_each_pair's_order": {"agree": 2, "disagree": 0, "too_close_to_tell": 1}, "mean_difference": -0.0467, "mean_absolute_difference_as_percent_of_the_mean_size": 3.3, "mean_absolute_difference_in_changes_between_members_as_percent_of_their_mean_size": 16.0}}}, {"quantity": "the level 0/−2 with the passivant, in eV over the valence edge of Si₀.₇₅Ge₀.₂₅", "methods_and_checks": ["Plane-wave PAW DFT, with waves that fade out about a cutoff of 510 eV and end at 561, the one k-point (¼, ¼, ¼) and 0.01 eV of Gaussian smearing. The meta-GGA r²SCAN and the screened hybrid HSE06 each relaxed all the atoms, at a fixed lattice. The learned potential PET-MAD proposed the forms. Each defect is in its lowest held charge, and a group such as OH is whole unless a note says otherwise. A layer's band edges are calculated apart, in the same functional on a k-mesh, and lined up by the potential at its inner atoms. They are the bulk material's, and lack a thin layer's confinement, though a monolayer's are those of the lone sheet. A crystal's have r²SCAN's shift from spin–orbit coupling, which nothing else has, and a glass's lie in the tails of its bands. Against 10 measured activation energies of H₂'s reaction with dangling bonds and of the H's loss, with zero-point terms, HSE06 was 0.35 eV off on average (16% of their size). That missed our marks, but beat predicting no change between like cases. The others' mean misses were: HISS 0.36 eV (17%), r²SCAN 0.39 eV (18%). At the Si and Ge of a channel, its barriers counted from H₂ in the gas were on average 0.33 eV too low (21%), and its energies to free an H atom 0.48 eV too high (18%). Some of the measured barriers count from H₂ dissolved in the oxide, which could move that first error by 0.1 eV (6%) either way. Those are all in Si, SiGe, SiC or SiO₂, and no other material's, passivant's or step's energy was checked. r²SCAN's anharmonic X–H stretches were on average 2.6% from 12 measured ones, some of them on free surfaces. That failed our check, as it did no better between like cases than predicting no change. Against 10 measured levels of dangling bonds at Si and SiC under SiO₂, HSE06 was 0.58 eV off on average (28% of the gap). That failed our check, as it did no better between like cases than predicting no change. On Si its +1/0 levels were on average 0.31 eV too low (28%), and its 0/−1 levels 0.13 eV too high (12%). On SiC those of a C adatom over a second-layer C, which may not be the measured centre, were 2.01 eV too high (62%). Against 46 measured levels of main-group defects in bulk crystals, placed in the middle of such stacks' channels, HSE06 gave a value for 43, and was 0.13 eV off on average (7% of the gap). That missed our marks, but beat predicting no change between like cases. Against 24 measured levels of transition metals placed likewise, HSE06 was 0.18 eV off on average (13% of the gap). That passed our check. Against 9 measured levels in insulators, which are less surely assigned, HSE06 gave a value for 7, and was 0.54 eV off on average (8% of the insulator's calculated gap), mostly too low. That missed our marks, but beat predicting no change between like cases. Against 36 measured valence offsets at insulators, HSE06 was 0.73 eV off on average (36% of their size), mostly too low. That missed our marks, but beat predicting no change between like cases. HSE06's isotropic hyperfine couplings were a median of 22% from 9 measured ones. That missed our marks, but beat predicting no change between like cases."], "members": [{"member": "a dangling bond on Si, backed by three Si (a centre of the Pb family), at H121, 1.0 Å into the Si₀.₇₅Ge₀.₂₅ from interface 1, strained Si₀.₇₅Ge₀.₂₅(110) under SiO₂", "HSE06": 1.6, "HISS": 1.88, "TASK": 1.41, "r²SCAN": 1.28}, {"member": "a dangling bond on Si, backed by three Si (a centre of the Pb family), at H124, 0.8 Å into the Si₀.₇₅Ge₀.₂₅ from interface 2, strained Si₀.₇₅Ge₀.₂₅(110) under SiO₂", "HSE06": 1.85, "HISS": 2.18, "TASK": 1.64}]}]}